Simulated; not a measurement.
{"formula": "GaSbO4", "space_group": "I4_1md", "property": "orbital make-up of the electronic states", "method": {"name": "r²SCAN, with Löwdin's projections of the states", "program": "our DFT code", "known_error": "In our tests on 61 crystals, our DFT code and VASP agreed within 0.05 eV on a centre and 1 point on a share nine times in ten, but another choice of orbitals often changes a share by 10 to 60% of itself, and typically moves a centre by 0.1 eV, or by 0.3 for an early metal's d and 0.7 for a metal's p."}, "notes": ["Our DFT code projects the states on free atoms' orbitals, made orthogonal by Löwdin's method, and our own script averages over energy, so counts and shares are approximate.", "A shell's centre is the mean energy of the middle 80% of its filled states, over all its element's atoms, and its marks are the means around their 10% and 90% points. Its count includes its share of the bonds, so a formally empty shell has one too.", "What a shell has below the lowest energy that is counted, as in the 2s bands of N, O and F, is left out, so its count can be short.", "Energies are from the valence-band top, and states are counted down to −12 eV, or −17 for Ga 4s and Sb 5s. A shell may have gaps between its marks, so its centre is a mean and needn't be a level. Weight in a distant band can pull a mark far out, and the centre too.", "The shares of the highest filled and the lowest empty state are means over any states that are degenerate with them. Those within 0.3 eV can differ, since a flatter band nearby can outweigh that state.", "The rest of the states lies in shells that aren't named, such as most elements' outer s, or in no orbital, as between the atoms.", "These states are calculated without spin–orbit coupling, which would split Sb 5p.", "The remaining notes are on the crystal's structure and ground state.", "The gap in r²SCAN is typically 20 to 30% too narrow, by our tests."], "values": {"filled_shells": {"Ga 4s": {"electrons_per_atom": 0.5, "centre_eV": -6.29, "lower_mark_eV": -8.2, "upper_mark_eV": -4.0}, "Ga 4p": {"electrons_per_atom": 0.7, "centre_eV": -4.05, "lower_mark_eV": -6.0, "upper_mark_eV": -2.2}, "Sb 5s": {"electrons_per_atom": 0.7, "centre_eV": -8.6, "lower_mark_eV": -9.9, "upper_mark_eV": -5.8}, "Sb 5p": {"electrons_per_atom": 1.1, "centre_eV": -5.1, "lower_mark_eV": -7.2, "upper_mark_eV": -3.0}, "O 2p": {"electrons_per_atom": 5.0, "centre_eV": -2.91, "lower_mark_eV": -6.5, "upper_mark_eV": -0.9}}, "shares_within_0.3_eV_of_the_valence_band_top_percent": {"O 2p": 98, "the rest": 1}, "shares_within_0.3_eV_of_the_conduction_band_bottom_percent": {"Sb 5s": 39, "O 2p": 16, "Ga 4s": 15, "Sb 5p": 2, "Ga 4p": 1, "the rest": 27}, "shares_of_the_highest_filled_state_percent": {"O 2p": 100}, "shares_of_the_lowest_empty_state_percent": {"Sb 5s": 41, "Ga 4s": 17, "O 2p": 12, "Sb 5p": 2, "the rest": 28}}, "structure": {"cell": {"a": 6.509, "c": 6.091}, "sites": [["Ga", "4a", 0, 0, 0], ["Sb", "4a", 0, 0, 0.4858], ["O", "8b", 0, 0.1917, 0.7418], ["O", "8b", 0, 0.1976, 0.2445]], "relaxed_in": "r²SCAN", "starting_structure": "a calculated one from the Open Quantum Materials Database"}, "ground_state": {"method": "r²SCAN", "program": "our DFT code", "energy_above_hull_meV_per_atom": 0, "magnetic_order": "none"}, "run_times": {"this_property": ["Our DFT code, r²SCAN single point with density of states (12 atoms, 6×6×6 k-mesh, 13×13×13 k-mesh for the density of states): 27 s on 16 vCPUs (AMD EPYC)."]}}